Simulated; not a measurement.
{"formula": "CdC6O4Cl2·3H2O", "space_group": "C2/c", "property": "surface energy and band edges", "of": {"face": "(1 1 -1)", "termination": "H (out of CClH2), with Cl (out of OCl) at 0.72 Å, OH2 at 0.88 Å, O (out of OCl) at 1.47 Å, OH at 1.70 Å, CClH (out of CClH2) at 2.09 Å and O at 2.32 Å beneath it as cut"}, "method": {"name": "r²SCAN+rVV10 on a slab", "program": "dft"}, "notes": ["The cut isn't flat, but goes round some atoms.", "The cut breaks only hydrogen bonds, 5.4 H···O (1.79 to 2.09 Å) per nm², for the two new faces together.", "The slab is bare and stoichiometric. A learned potential (PET-OMat) chose its cut and starting positions, from which r²SCAN+rVV10 relaxed it, with its middle held.", "The remaining notes are on the crystal's structure and ground state.", "The gap of an oxide of Zn, Cd, In or tetravalent Sn in r²SCAN+rVV10 is often half the real one."], "caution": "Some of these results are doubtful; see the notes after them.", "structure": {"cell": {"a": 4.727, "b": 14.462, "c": 14.026, "beta": 91.37}, "sites": [["Cd", "4e", 0, 0.1089, 0.25], ["H", "8f", 0.1244, 0.2004, 0.7896], ["H", "8f", 0.1015, 0.4981, 0.8552], ["H", "8f", 0.1839, 0.0706, 0.6929], ["C", "8f", 0.0369, 0.3197, 0.4813], ["C", "8f", 0.0624, 0.2462, 0.4178], ["C", "8f", 0.2006, 0.325, 0.5655], ["O", "4e", 0, 0.8386, 0.25], ["O", "8f", 0.0995, 0.2331, 0.1533], ["O", "8f", 0.1644, 0.3837, 0.6298], ["O", "8f", 0.2155, -0.0065, 0.173], ["Cl", "8f", 0.2239, 0.4014, 0.0405]], "relaxed_in": "r²SCAN+rVV10", "starting_structure": "a measured one from the Crystallography Open Database", "slab": {"atoms": 220, "thickness_A": 21.5, "surface_cell": {"a": 7.61, "b": 14.69, "gamma": 95.3}}}, "values": {"surface_energy_J_per_m2": null, "ionisation_energy_eV": null, "electron_affinity_eV": null}, "ground_state": {"method": "r²SCAN+rVV10", "program": "dft", "energy_above_hull_meV_per_atom": 218, "magnetic_order": "none"}, "notes_on_the_results": {"notes": ["More than 3.5 Å below the face, neighbouring atoms move 0.5 Å against each other as the slab relaxes, so it may no longer be a piece of this crystal. So its figures are unreliable, and none is given as a value.", "The remaining notes are on the crystal's structure and ground state.", "Its volume ends 5% smaller than in the measured structure from which it began. The calculation leaves out thermal and zero-point expansion."], "on_the_method": {"known_error": "None applies, since it gives no value."}}, "run_times": {"this_property": ["The learned potential PET-OMat, first guess at the structure, which DFT may not use (44 atoms): 11 s on 4 vCPUs (Intel Xeon).", "The learned potential PET-OMat, screening and relaxations of candidate slabs, 7 runs: from 8 s (at most 128 atoms) to 21 min (at most 200 atoms, 10 faces) on 16 vCPUs, summing to 61 min.", "r²SCAN+rVV10 relaxation in a fixed cell, 7 runs (cell with vacuum): from 89 s (88 atoms, 8 k-points, 10 steps) to 7.5 min (176 atoms, 10 k-points, 11 steps) on 16 vCPUs, summing to 19 min.", "r²SCAN+rVV10 single point, 16 runs: from 9 s (44 atoms, 36 k-points) to 17 min (220 atoms, 32 k-points, cell with vacuum) on 16 vCPUs, summing to 33 min.", "r²SCAN+rVV10 single point with band energies, 5 runs: from 8 s (44 atoms, 20 k-points, bands at 1 k-point) to 5.5 min (132 atoms, 10 k-points, bands at 22 k-points, cell with vacuum) on 16 vCPUs (Intel Xeon), summing to 13 min.", "HSE06 single point with band energies (44 atoms, 45 k-points, bands at 4 k-points): 89 s on 32 vCPUs (Intel Xeon).", "HSE06 single point, 2 runs (cell with vacuum): 3.0 min (132 atoms, 4 k-points) and 3.0 min (88 atoms, 3 k-points) on 16 vCPUs.", "Together these used 36 vCPU-hours.", "These runs were for 5 cuts of its faces together."]}}